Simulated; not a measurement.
{"formula": "NbVAu", "space_group": "Cm", "property": "magnetic ground state among collinear orders", "method": {"name": "r²SCAN", "program": "dft", "known_error": "On metals of V to Ni other than oxides and halides in our tests, it told rightly whether a magnet has a net moment or is an antiferromagnet in 82 of 96, made strong magnets' net moments 14% too large on average, and gave moments to 13 of 22 that have no magnetic order. Its competing phases and elements may have used any of our builds. Put on one zero, their energies agreed within 0.13 meV per atom in nine of ten, but about one magnetic run in fifty ended in another state."}, "notes": ["The moments are spins alone, and a site's is that within a sphere whose radius is about 0.4 of its atom's shortest bond.", "A label such as Nb1 counts that element's sites, in the structure's order.", "The values with spin–orbit coupling rest on a further run, with no atom moved and the spins started along c. All the others leave it out.", "Plain r²SCAN's moments in the antiferromagnetic metals that we tested were about right where the measured ones are large, but 1 to 2 μB too high where those are about 2 μB or less. Plain r²SCAN also gives moments, small or large, to many metals that have no magnetic order.", "r²SCAN's large moments on V made several metals' volumes over 5% too large in our tests."], "caution": "Some of these results are doubtful; see the notes after them.", "values": {"magnetic_order": "antiferromagnetic", "kind_of_order_is_decided_in_this_method": true, "net_moment_μB_per_formula_unit": 0.0, "site_moments_μB": {"Nb1": [0.08, -0.08], "Nb2": [0.09, -0.09], "V1": [1.68, -1.68], "V2": [1.18, -1.18]}, "with_spin_orbit": {"sizes_of_spin_moments_μB": {"V": {"from": 1.15, "to": 1.67}}}, "without_it_on_the_same_k_points": {"sizes_of_spin_moments_μB": {"V": {"from": 1.18, "to": 1.68}}}, "list_of_orders": [{"order": "the ground state's order (spins opposed in all of the V1–V2 pairs at 2.76 Å, all at 2.96 Å, none at 4.86 Å, all at 4.91 Å and all of the V1–V1 pairs at 5.71 Å)", "energy_meV_per_magnetic_atom": -10.6}, {"order": "spins opposed in all of the V1–V2 pairs at 2.76 Å, all at 2.96 Å, all at 4.86 Å, all at 4.91 Å and none of the V1–V1 pairs at 5.71 Å", "energy_meV_per_magnetic_atom": 0}, {"order": "spins opposed in all of the V1–V2 pairs at 2.76 Å, half at 2.96 Å, half at 4.86 Å, none at 4.91 Å and none of the V1–V1 pairs at 5.71 Å", "energy_meV_per_magnetic_atom": 1.9}]}, "structure": {"cell": {"a": 9.203, "b": 4.102, "c": 5.69, "beta": 114.52}, "sites": [["Nb", "2a", 0, 0, 0], ["Nb", "2a", 0.312, 0, 0.6405], ["V", "2a", 0.3173, 0, 0.1565], ["V", "2a", 0.636, 0, 0.3132], ["Au", "2a", 0.6582, 0, 0.8239], ["Au", "2a", 0.9736, 0, 0.4798]], "relaxed_in": "r²SCAN", "starting_structure": "a calculated one from the Alexandria database"}, "ground_state": {"method": "r²SCAN", "program": "dft", "energy_above_hull_meV_per_atom": 72}, "notes_on_the_results": {"notes": ["By their coarse meshes of k-points, the list's energies can be several meV off.", "Spins are opposed in all of the V1–V2 pairs at 2.69 Å and in all at 3.00 Å.", "This is the lowest state found from 13 collinear starts. The list's distances and energies, per V, are from rougher runs with fewer k-points, on the structure relaxed from parallel spins. With the two compared states relaxed and with the full k-points, this state lies 16.6 meV per V below the state that parallel spins led to. Some spins of a parallel start turned over by themselves, so there is no relaxed parallel state to compare with. The list leaves out further states, from +3.8 up."]}}